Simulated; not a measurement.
{"formula": "SbH4PO4F6", "space_group": "C2/c", "property": "relaxed structure and formation energy", "method": {"name": "r²SCAN+rVV10", "program": "dft", "known_error": "On molecular and organic crystals with hydrogen in our tests, none with a Hubbard U, it put 14 formation energies 0.1 eV per atom below their measured enthalpies, and made volumes 5% too small, on average. Its competing phases and elements may have used any of our builds. Put on one zero, their energies agreed within 0.13 meV per atom in nine of ten, but about one magnetic run in fifty ended in another state."}, "notes": ["The values with spin–orbit coupling rest on a further run, with no atom moved. All the others leave it out.", "The hull is built from a list of measured and predicted phases of these elements, in the same method. Most of those were relaxed by a learned potential and then loosely by DFT, which in a few left the potential's cell as it was.", "The formation energy leaves out zero-point energy, which matters with so much hydrogen.", "The cohesive energy is relative to free atoms, and not to free molecules.", "A label such as H1 counts that element's sites, in the structure's order.", "Our list of phases has no other structure of this formula, so none was compared.", "In a crystal of molecules, the gap in r²SCAN+rVV10 was typically 35 to 45% narrower than by G₀W₀ in our tests."], "values": {"formation_energy_eV_per_atom": -2.007, "energy_above_hull_meV_per_atom": 0, "cohesive_energy_eV_per_atom": 4.03, "band_gap_eV": 5.26, "gap_is_direct": false, "least_direct_gap_eV": 5.4, "density_g_per_cm3": 3.15, "volume_Å3_per_atom": 11.04, "magnetic_order": "none", "formation_energy_with_spin_orbit_eV_per_atom": -2.004, "band_gap_with_spin_orbit_eV": 5.27, "least_direct_gap_with_spin_orbit_eV": 5.4, "dimensions_of_bonding": 0, "is_polar": false, "nearest_neighbours_Å": {"H–O": 0.98, "P–O": 1.54, "H–F": 1.67, "Sb–F": 1.89}, "neighbours": {"Sb": "6 F (4 at 1.89 and 2 at 1.91 Å) [SbF₆ octahedron]", "H1": "1 O at 0.98 Å, facing 1 F at 1.97 Å (O–H···F 135°)", "H2": "1 O at 0.98 Å, facing 1 F at 1.67 Å (O–H···F 173°)", "P": "4 O at 1.54 Å", "O1 and O2": "1 H at 0.98 Å and 1 P at 1.54 Å", "F1": "1 H at 1.67 Å (bonded to another atom) and 1 Sb at 1.91 Å", "F2 and F3": "1 Sb at 1.89 Å"}, "lowest_mixture_of_other_formulas": [{"formula": "(H3O)SbF6", "space_group": "I2_13", "share_of_atoms": 0.458, "formation_energy_eV_per_atom": -2.029, "structure_is_from": "the Materials Project"}, {"formula": "H3PO4", "space_group": "P2_1/c", "share_of_atoms": 0.333, "formation_energy_eV_per_atom": -1.641, "structure_is_from": "the Materials Project"}, {"formula": "SbPO2F6", "space_group": "P-1", "share_of_atoms": 0.208, "formation_energy_eV_per_atom": -2.507, "structure_is_from": "the Materials Project"}], "energy_above_that_mixture_meV_per_atom": -8}, "structure": {"cell": {"a": 6.625, "b": 7.617, "c": 14.058, "beta": 95.48}, "sites": [["Sb", "4a", 0, 0, 0], ["H", "8f", 0.0454, 0.4519, 0.1059], ["H", "8f", 0.1995, 0.2085, 0.6925], ["P", "4e", 0, 0.3719, 0.25], ["O", "8f", 0.0144, 0.4981, 0.6667], ["O", "8f", 0.1807, 0.2454, 0.2687], ["F", "8f", 0.0162, 0.1096, 0.6225], ["F", "8f", 0.0873, 0.2127, 0.0592], ["F", "8f", 0.2271, 0.4398, 0.5128]], "relaxed_in": "r²SCAN+rVV10", "before_relaxation": {"source": "a calculated one from the Materials Project", "space_group": "C2/c", "cell": {"a": 6.779, "b": 7.811, "c": 14.316, "beta": 95.7}, "sites": [["Sb", "4a", 0, 0, 0], ["H", "8f", 0.042, 0.4556, 0.1065], ["H", "8f", 0.1994, 0.2035, 0.6969], ["P", "4e", 0, 0.375, 0.25], ["O", "8f", 0.0099, 0.4973, 0.667], ["O", "8f", 0.1796, 0.2514, 0.266], ["F", "8f", 0.0175, 0.1068, 0.6232], ["F", "8f", 0.089, 0.211, 0.0575], ["F", "8f", 0.2307, 0.4384, 0.514]]}}, "notes_on_the_results": {"notes": ["DFT reaches this structure both by itself and after a learned potential has taken the relaxation's first steps. No distortion of lower symmetry was looked for, except any that an order of spins or orbitals brings, so the crystal may be unstable against one.", "The strongest bonds, judged by their lengths, form separate H₄PO₄ and SbF₆ groups, and the shortest contact between those is H–F at 1.67 Å. Between atoms other than H it is O–F at 2.65 Å.", "The formation energy is relative to rhombohedral Sb, H₂ molecules, black P (measured enthalpies usually start from red P or else from white P, which lies higher), O₂ molecules and F₂ molecules.", "The relaxed crystal is itself among the listed phases, one from the Materials Project, and the Materials Project or the COD lists a sample in its space group.", "No moments survive from a start with parallel spins.", "The band gap is indirect, from the zone-boundary point k = (0, 1, 0) to Γ. The least direct gap lies at Γ. Here k is in the reciprocal axes of the conventional cell."]}, "run_times": {"relaxation_and_ground_state": ["The learned potential PET-MAD, first guess at the structure, which DFT may not use (32 atoms): 22 s on 4 vCPUs (AMD EPYC).", "r²SCAN+rVV10 single point, 2 runs (32 atoms, 32 k-points, spin-polarised): 8 to 10 s each on 16 vCPUs (AMD EPYC).", "r²SCAN+rVV10 single point (32 atoms, 18 k-points): 12 s on 4 vCPUs (AMD EPYC).", "r²SCAN+rVV10 relaxation, 4 runs (32 atoms): from 13 s (18 k-points, 5 steps) to 20 s (32 k-points, 11 steps) on 16 vCPUs (AMD EPYC), summing to 60 s.", "r²SCAN+rVV10 single point with band energies, 2 runs (32 atoms, 32 k-points): 9 s (bands at 20 k-points) and 13 s (bands at 78 k-points) on 16 vCPUs (AMD EPYC).", "r²SCAN+rVV10+SOC single point with band energies (32 atoms, 18 k-points, bands at 11 k-points): 16 s on 16 vCPUs (AMD EPYC).", "Together these used 33 vCPU-minutes."]}}